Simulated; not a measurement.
{"formula": "Rb2NaTmCl6", "space_group": "Fm-3m", "property": "infrared spectrum", "method": {"name": "r²SCAN+rVV10, from the harmonic vibrations at Γ and the Born charges, with the response to a field in r²SCAN", "program": "our DFT code", "known_error": "In our tests of r²SCAN on 200 measured infrared and Raman lines of 41 crystals, half of the frequencies were within 1.6% and nine in ten within 7%, soft ones worst, but no intensity was compared with a measurement; none of those tests used our PAW files with 4f in the core."}, "notes": ["By symmetry, the optical modes are A1g + Eg + 2T2g, seen in Raman spectra alone; 4T1u, seen in infrared spectra alone; and T1g + T2u, seen in neither.", "Only a few kinds of bond are examined in naming a mode's motion, so it may also stretch others.", "The lines are at their harmonic, transverse frequencies, and a negative one is imaginary. Stability away from Γ wasn't calculated. Intensities are areas, averaged over directions and for a mole of the formula as it's written. A relative one has the largest as 100, and is null where symmetry forbids the line. Only the main shares of the kinetic energy are given.", "The remaining notes are on the crystal's structure and ground state.", "A real form can lie above another if it is made at high pressure or temperature. DFT can also misrank two forms, as r²SCAN puts rutile above anatase, and hcp Co above bcc.", "Tm is calculated as trivalent, with its 4f electrons held in the core, so their moment and levels are left out. Its PAW file is pslibrary's, regenerated with an added f projector that was set by agreement with VASP.", "Tm's empty 4f level may really lie below the conduction band, and narrow the gap.", "The gap in r²SCAN+rVV10 is usually too narrow, unless a real 4f level lies inside it."], "caution": "Some of these results are doubtful; see the notes after them.", "structure": {"cell": {"a": 10.459}, "sites": [["Rb", "8c", 0.25, 0.25, 0.25], ["Na", "4a", 0, 0, 0], ["Tm", "4b", 0.5, 0.5, 0.5], ["Cl", "24e", 0.2546, 0, 0]], "relaxed_in": "r²SCAN+rVV10", "starting_structure": "a measured one from the Crystallography Open Database"}, "values": {"infrared_active_lines": 4, "strongest_line_cm-1": null, "as_calculated_for_the_unstable_structure": {"strongest_line_cm-1": 278, "its_intensity_km_per_mol": 776, "total_intensity_km_per_mol": 1285, "highest_polar_longitudinal_frequency_cm-1": 312, "lines": [{"frequency_cm-1": -47, "symmetry": "T1g", "relative_intensity": null, "raman_active": false, "kinetic_energy": "Cl 100%", "motion": "turns TmCl₆ groups"}, {"frequency_cm-1": 42, "symmetry": "T2g", "relative_intensity": null, "raman_active": true, "kinetic_energy": "Rb 100%"}, {"frequency_cm-1": 43, "symmetry": "T1u", "relative_intensity": 24, "raman_active": false, "kinetic_energy": "Rb 70%, Cl 19%"}, {"frequency_cm-1": 70, "symmetry": "T2u", "relative_intensity": null, "raman_active": false, "kinetic_energy": "Cl 100%", "motion": "bends TmCl₆ groups"}, {"frequency_cm-1": 103, "symmetry": "T1u", "relative_intensity": 41, "raman_active": false, "kinetic_energy": "Cl 62%, Tm 31%", "motion": "bends TmCl₆ groups"}, {"frequency_cm-1": 129, "symmetry": "T2g", "relative_intensity": null, "raman_active": true, "kinetic_energy": "Cl 100%", "motion": "bends TmCl₆ groups"}, {"frequency_cm-1": 196, "symmetry": "T1u", "relative_intensity": 0, "raman_active": false, "kinetic_energy": "Na 77%, Tm 20%"}, {"frequency_cm-1": 252, "symmetry": "Eg", "relative_intensity": null, "raman_active": true, "kinetic_energy": "Cl 100%", "motion": "stretches Tm–Cl antisymmetrically"}, {"frequency_cm-1": 278, "symmetry": "T1u", "relative_intensity": 100, "raman_active": false, "kinetic_energy": "Cl 78%", "motion": "stretches Tm–Cl antisymmetrically"}, {"frequency_cm-1": 312, "symmetry": "A1g", "relative_intensity": null, "raman_active": true, "kinetic_energy": "Cl 100%", "motion": "stretches Tm–Cl symmetrically"}]}}, "ground_state": {"method": "r²SCAN+rVV10", "program": "our DFT code", "energy_above_hull_meV_per_atom": 11, "magnetic_order_without_4f_moments": "none"}, "notes_on_the_results": {"notes": ["No line or strength counts as a value, since the structure is unstable.", "The Born charges, as means over directions and each element's atoms, are 1.25 for Rb, 1.21 for Na, 3.36 for Tm and −1.18 for Cl. A line's dipole needn't follow from the mean Born charges, since their principal values run from −1.84 to −0.85 for Cl. A flat surface's strongest phonon polariton, at which the permittivity is −1, lies at 302 cm⁻¹.", "An imaginary frequency means that in r²SCAN+rVV10 the crystal would distort along that vibration. Moving the atoms along the vibration at 47i cm⁻¹ would lower the space group to I4/m, R-3 or C2/m, or further, depending on how its components are combined.", "The remaining notes are on the crystal's structure and ground state.", "The crystal's relaxation began in space group I4/mmm with 10 atoms in the primitive cell, and ended within 0.03 Å of the higher symmetry of space group Fm-3m.", "The crystal lies 11 meV per atom above another structure of this formula, one from Alexandria in space group P2_1/c."]}, "run_times": {"this_property": ["Our DFT code, r²SCAN+rVV10 finite-difference Γ-point phonons with their ground state (10 atoms, 3×3×3 k-mesh): 5.6 min on 16 vCPUs (AMD EPYC).", "Our DFT code, r²SCAN DFPT permittivity and Born charges with their ground state (10 atoms, 3×3×3 k-mesh, 4×4×4 k-mesh for the field's response in a reduced basis, 8×8×8 k-mesh for the sum of the electric susceptibility): 1.7 min on 4 vCPUs (AMD EPYC).", "Together these used 97 vCPU-minutes."]}}